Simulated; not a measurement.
{"formula": "FrK4H5", "space_group": "C2/m", "property": "refractive index and optical absorption", "method": {"name": "r²SCAN+rVV10 by independent particles, moved to HSE06's gap, without excitons, local fields, phonons or spin–orbit coupling", "program": "dft", "known_error": "In our tests on 54 crystals with direct gaps over 1.2 eV, it missed the refractive index measured below the gap by 3% on average, while Abbe numbers were about a quarter too high, and absorption near the edge was often only half the measured."}, "notes": ["The onsets share the error of HSE06's gap. In our tests on 150 semiconductors to which it gave 1 to 4 eV, HSE06 missed the measured gap by 0.3 eV on average, and was up to about 1 eV too narrow in ionic ones.", "Coordinates of k are in the reciprocal axes of the conventional cell.", "The remaining notes are on the crystal's structure and ground state.", "Nearly all the compounds of Fr from which the hull is built are copies of like elements' compounds, so a missing competing phase is likelier than usual.", "The gap in r²SCAN+rVV10 is typically 20 to 30% too narrow, by our tests."], "structure": {"cell": {"a": 13.542, "b": 4.083, "c": 10.101, "beta": 119.25}, "sites": [["Fr", "2a", 0, 0, 0], ["K", "4i", 0.199, 0, 0.7916], ["K", "4i", 0.4003, 0, 0.5931], ["H", "2c", 0, 0, 0.5], ["H", "4i", 0.2078, 0, 0.3184], ["H", "4i", 0.3877, 0, 0.1175]], "relaxed_in": "r²SCAN+rVV10", "starting_structure": "a guess, made by putting other elements into another crystal's structure, with its cell estimated from like compounds, by learned potentials and a fit to DFT's volumes"}, "values": {"refractive_index_at_long_wavelengths": 1.65, "electronic_permittivity": 2.73, "refractive_index_at_589_nm": 1.7, "birefringence_at_long_wavelengths": 0.005, "birefringence_at_589_nm": 0.007, "abbe_number": 16, "onset_of_direct_absorption_at_1_per_μm_eV": 3.82, "onset_above_band_gap_eV": 0.09, "onset_of_direct_absorption_at_10_per_μm_eV": 4.07, "direct_absorption_at_589_nm_per_μm": 0, "efficiency_of_an_ideal_solar_cell_0.5_μm_thick_by_direct_absorption_percent": 0.2}, "ground_state": {"method": "r²SCAN+rVV10", "program": "dft", "energy_above_hull_meV_per_atom": 20, "magnetic_order": "none"}, "notes_on_the_results": {"notes": ["Every transition is moved up by 0.63 eV, which makes the least direct gap 3.79 eV, as in HSE06. The band gap in HSE06 is 3.72 eV, and without phonons nothing is absorbed between the two.", "The transition across r²SCAN+rVV10's least direct gap, at the zone-boundary point k = (0, 0, 0.5), is allowed: its Kane energy 2|p|²/m is 1.42 eV, as a mean over polarisations.", "The polarisations' onsets lie close together: their spread, from where one reaches 1 per μm to where all do, is 0.04 eV.", "Up to 11 eV, the mean ε₂, smoothed by 0.1 eV, has peaks of 3.2 at 6.6 eV and 2.0 at 8.5 eV."]}, "run_times": {"this_property": ["HSE06 single point (10 atoms, 24 k-points): 8 s on 16 vCPUs (Intel Xeon).", "r²SCAN+rVV10 single point with independent-particle optics, 2 runs (10 atoms, 81 k-points): 32 s (1 k-point for the optics, 21 empty bands) and 10 min (46 empty bands, k·p interpolation between the k-points) on 4 vCPUs (Intel Xeon).", "Together these used 45 vCPU-minutes."]}}